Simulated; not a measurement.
{"formula": "Y3MnS6", "space_group": "Cmc2_1", "property": "relaxed structure and formation energy", "method": {"name": "r²SCAN", "program": "dft", "known_error": "On compounds other than oxides and halides in our tests, it missed measured formation enthalpies by 0.06 eV per atom and volumes by 1.6% on average. Its competing phases and elements may have used any of our builds. Put on one zero, their energies agreed within 0.13 meV per atom in nine of ten, but about one magnetic run in fifty ended in another state."}, "notes": ["A learned potential took the relaxation's first steps, and DFT finished it. No distortion of lower symmetry was looked for, except any that an order of spins or orbitals brings, so the crystal may be unstable against one.", "The hull is built from a list of measured and predicted phases of these elements, in the same method. Most of those were relaxed by a learned potential and then loosely by DFT, which in a few left the potential's cell as it was.", "In our tests the cohesive energies of 22 transition metals missed by 0.4 eV per atom on average, and a compound carries its elements' errors in proportion.", "A label such as Y1 counts that element's sites, in the structure's order.", "Our list of phases has no other structure of this formula, so none was compared.", "Its gap is called direct or indirect in the zone of the magnetic cell, which is twice as large as the crystal's primitive cell and folds its bands.", "r²SCAN can choose the wrong magnetic order, or give one to a crystal that really has none."], "caution": "Some of these results are doubtful; see the notes after them.", "values": {"formation_energy_eV_per_atom": -1.952, "energy_above_hull_meV_per_atom": 83, "cohesive_energy_eV_per_atom": 5.28, "band_gap_eV": 0.2, "gap_is_direct": false, "least_direct_gap_eV": 0.23, "density_g_per_cm3": 3.73, "volume_Å3_per_atom": 22.91, "magnetic_order": "antiferromagnetic", "kind_of_order_is_decided_in_this_method": true, "net_moment_μB_per_formula_unit": 0.0, "dimensions_of_bonding": 3, "is_polar": true, "nearest_neighbours_Å": {"Mn–S": 2.26, "Y–S": 2.67}, "neighbours": {"Y1 and Y2": "7 S at 2.67 to 2.95 Å", "Mn": "4 S (2 at 2.26, 1 at 2.32 and 1 at 2.40 Å) [MnS₄ tetrahedron, angles 97 to 121°]", "S1 and S4": "1 Mn at 2.26 to 2.32 Å and 3 Y at 2.78 to 2.95 Å", "S2": "1 Mn at 2.40 Å and 4 Y at 2.90 Å", "S3": "4 Y at 2.67 to 2.77 Å"}, "shortest_distances_of_other_pairs_Å": {"Y–Mn": 3.68, "Y–Y": 3.79}, "lowest_mixture_of_other_formulas": [{"formula": "Y2S3", "space_group": "Ia-3", "share_of_atoms": 0.75, "formation_energy_eV_per_atom": -2.408, "structure_is_by_analogy": true}, {"formula": "MnS2", "space_group": "P-3m1", "share_of_atoms": 0.15, "formation_energy_eV_per_atom": -0.782, "structure_is_by_analogy": true}, {"formula": "MnS", "space_group": "F-43m", "share_of_atoms": 0.1, "formation_energy_eV_per_atom": -1.12, "structure_is_from": "the Materials Project"}], "energy_above_that_mixture_meV_per_atom": 83}, "structure": {"cell": {"a": 10.475, "b": 13.359, "c": 6.549}, "sites": [["Y", "4a", 0, 0.0983, 0], ["Y", "8b", 0.1809, 0.4024, 0.0779], ["Mn", "4a", 0, 0.2979, 0.6122], ["S", "4a", 0, 0.2786, 0.2604], ["S", "4a", 0, 0.4611, 0.7644], ["S", "8b", 0.1636, 0.0278, 0.2889], ["S", "8b", 0.1623, 0.233, 0.7971]], "relaxed_in": "r²SCAN", "before_relaxation": {"source": "a calculated one from the Alexandria database", "space_group": "Cmc2_1", "cell": {"a": 10.641, "b": 13.207, "c": 6.535}, "sites": [["Y", "4a", 0, 0.0999, 0], ["Y", "8b", 0.1829, 0.4005, 0.0845], ["Mn", "4a", 0, 0.3003, 0.625], ["S", "4a", 0, 0.2807, 0.2738], ["S", "4a", 0, 0.46, 0.7774], ["S", "8b", 0.1626, 0.0285, 0.2919], ["S", "8b", 0.1652, 0.2351, 0.8005]]}}, "notes_on_the_results": {"notes": ["Through its 7 S, Y1 shares edges with 8 Y and 1 Mn, and corners with 2 Y and 1 Mn. Through its 7 S, Y2 shares a face with 1 Y, edges with 5 Y and 1 Mn, and corners with 5 Y and 3 Mn. Through its 4 S, Mn shares edges with 3 Y, and corners with 7 Y.", "The formation energy is relative to hcp Y (ferromagnetic in r²SCAN, unlike the real metal; the moments lower that metal by about 40 meV per Y atom), antiferromagnetic δ-Mn (lower in r²SCAN than its usual form) and orthorhombic S₈.", "The Y₂S₃ in the mixture lies 9 meV per atom below a measured form, which is in space group P2_1/m (COD 4030479).", "The MnS in the mixture lies 45 meV per atom below its usual form, which is in space group Fm-3m (COD 9008675).", "Calculated moments can open a gap as narrow as this crystal's in one that is really a metal, as r²SCAN's do in TaSe₂, though a real gap may also be wider."]}, "run_times": {"relaxation_and_ground_state": ["The learned potential PET-OMat, first guess at the structure, which DFT may not use (20 atoms): 11 s on 4 vCPUs (AMD EPYC).", "r²SCAN single point (20 atoms, 24 k-points, spin-polarised): 24 s on 4 vCPUs (AMD EPYC).", "r²SCAN single point, 12 runs (spin-polarised): from 17 s (20 atoms, 90 k-points, light settings) to 3.3 min (40 atoms, 126 k-points) on 16 vCPUs, summing to 10 min.", "r²SCAN relaxation, 2 runs (spin-polarised): 51 s (40 atoms, 30 k-points, 4 steps) and 88 s (20 atoms, 90 k-points, 11 steps) on 16 vCPUs (AMD EPYC).", "r²SCAN single point with band energies, 2 runs (40 atoms, 126 k-points, spin-polarised): 4.4 min (bands at 68 k-points) and 5.9 min (bands at 138 k-points) on 16 vCPUs (AMD EPYC).", "Together these used 6.1 vCPU-hours."]}}